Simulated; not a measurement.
{"formula": "YPd6In", "space_group": "P4/mmm", "property": "plasma frequency and Fermi velocity", "method": {"name": "r²SCAN", "program": "The DFT code and BoltzTraP2 26.3.1", "known_error": "In our tests on 28 metals, its plasma frequencies missed the measured ones by 13% in the median and were mostly too high, most of all in the magnets Fe and FeSn, at 1.7 and 2.6 times the measured."}, "notes": ["BoltzTraP2 interpolated the bands from 936 irreducible k-points. The sums over the Fermi surface are at 300 K, without spin–orbit coupling. The plasma frequency is Drude's, unscreened. All electrons are taken to have one mean free path λ, which isn't calculated. Correlations that make electrons heavier are left out."], "structure": {"cell": {"a": 4.054, "c": 8.082}, "sites": [["Y", "1a", 0, 0, 0], ["Pd", "1c", 0.5, 0.5, 0], ["Pd", "1d", 0.5, 0.5, 0.5], ["Pd", "4i", 0, 0.5, 0.2576], ["In", "1b", 0, 0, 0.5]], "relaxed_in": "r²SCAN", "starting_structure": "a calculated one from the Alexandria database"}, "values": {"plasma_frequency_eV": 3.8, "rms_fermi_velocity_1e5_m_per_s": 3.68, "resistivity_times_mean_free_path_1e-16_ohm_m2": 15.2, "lowest_plasma_frequency_eV": 3.46, "highest_plasma_frequency_eV": 3.97, "resistivity_times_mean_free_path_along_best_axis_1e-16_ohm_m2": 14.5, "resistivity_times_mean_free_path_along_worst_axis_1e-16_ohm_m2": 16.9}, "ground_state": {"method": "r²SCAN", "program": "dft", "energy_above_hull_meV_per_atom": 14, "magnetic_order": "none"}, "notes_on_the_results": {"notes": ["The plasma frequency is 3.97 eV in the ab plane and 3.46 along c, with a root mean square of 3.80. On their own k-mesh, these sums have 0.68 states per eV and atom at the Fermi level.", "The resistivity times λ is 14.5 × 10⁻¹⁶ Ω m² in the ab plane and 16.9 along c, with a harmonic mean of 15.2."]}, "run_times": {"this_property": ["r²SCAN single point with band energies, 2 runs (8 atoms, 384 k-points): 15 s (bands at 65 k-points) and 17 s (bands at 160 k-points) on 4 vCPUs (AMD EPYC).", "r²SCAN single point with band energies, 5 runs (8 atoms, 384 k-points): from 11 s (bands at 369 k-points) to 16 s (bands at 936 k-points) on 16 vCPUs (AMD EPYC), summing to 69 s.", "BoltzTraP2, band interpolation and Boltzmann transport, 4 runs (8 atoms, 7 bands): from 8 s (65 irreducible k-points) to 11 s (936 irreducible k-points) on 4 vCPUs, summing to 38 s.", "Together these used 23 vCPU-minutes."]}}